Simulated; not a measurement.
{"formula": "AlN", "space_group": "P6_3mc", "property": "the optical frequencies, with the atoms that move in each", "method": {"name": "lattice dynamics at Γ, starting from the crystal as relaxed in PBE0", "program": "our DFT code", "run_in": "PBE0", "as_run": ["Our DFT code calculated the vibrations at Γ by perturbation theory in PBE0, for the relaxed crystal."], "in_general": "The harmonic frequencies at the zone centre of the primitive cell are calculated in the ground state's own method and magnetic order, for a metal or an insulator. They leave out the longitudinal shift, anharmonicity and the rest of the zone, so they can't show that a crystal is stable. Against 15 or more crystals' measurements, r²SCAN's and HSE06's highest frequency was typically 2 or 3% off, more if soft. Our DFT code gives the force constants, or VASP the forces on displaced atoms, from which our own scripts take them. The scripts impose the crystal's symmetry and the acoustic sum rule, and find the modes."}, "notes": ["Our DFT code calculated the vibrations at Γ by perturbation theory in PBE0, for the relaxed crystal."], "structure": {"cell": {"a": 3.105, "c": 4.967}, "sites": [["Al", "2b", "1/3", "2/3", 0], ["N", "2b", "1/3", "2/3", 0.3821]], "relaxed_in": "PBE0", "starting_structure": "a measured one from the Crystallography Open Database"}, "values": {"lowest_optical_vibration_at_Γ_in_cm⁻¹": 249, "highest_vibration_at_Γ_without_the_longitudinal_shift_in_cm⁻¹": 746}, "notes_on_the_results": {"notes": ["Optical vibrations at Γ in cm⁻¹, each with the element that has the largest share of its kinetic energy: 249 (×2, 71% Al), 559 (100% Al), 620 (66% N), 666 (×2, 71% N), 679 (×2, 66% N), 746 (100% N). In a polar crystal these are the transverse frequencies.", "Each element's frequency in cm⁻¹, if one of its atoms moved in every primitive cell, all in step, with the other atoms held, as a root mean square over sites and directions: Al 428 and N 589. That leaves out the forces between an atom and its own copies, the nearest 3.1 Å away, so an atom that moved alone could be far faster. The root mean square of all the frequencies at Γ, with the three acoustic ones as zero, is 515 cm⁻¹."]}, "run_times": {"this_calculation": ["Our DFT code, PBE0 DFPT Γ-point phonons with their ground state (4 atoms, 320 k-points): 89 s on 16 vCPUs (Intel Xeon)."]}}